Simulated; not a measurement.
{"material": "amorphous Si₇₆Al₈B₈Mg₈ oxide", "family": "silicate glasses and oxynitrides", "design": {"base": "Si", "second": "Al", "second_percent": 8, "third": "B", "third_percent": 8, "fourth": "Mg", "fourth_percent": 8, "nitrogen": 0}, "nominal_atomic_percent": {"Al": 2.82, "B": 2.82, "Mg": 2.82, "O": 64.79, "Si": 26.76}, "method": "One cell of this glass, which learned potentials quenched from the melt and DFT then relaxed. One cell's values scatter about the glass's. Springs kept the hot anions from pairing. So fast a quench leaves more disorder than a real glass has, and the composition may really crystallise or unmix. VASP then calculated the cells in r²SCAN+rVV10 at one k-point, without spin. A cell counts as relaxed if no force is over 0.15 eV/Å. A learned potential proposes how the ions follow a strain or a field, and directions in which it slides are pinned. That can leave one cell's modulus a fifth too high. The moduli are Voigt's averages, an upper bound. Neighbours are counted within 1.32 times the cation's usual distance to its three nearest anions, and their means are over the cations. The mean bond length averages each kind of bond's median. The formation energy is from the elements' crystals and molecules, whose runs had their own cutoff and k-meshes, with no correction. The electrons' responses are plain r²SCAN's. The spectrum is of independent electrons on a finer mesh, with the empty bands raised by HSE06's shift. Tauc's line is fitted where α is 30,000 to 200,000 per cm, and no gap is given where it ends well below the cells' lowest transitions. The index is at 633 nm, from ε∞ in a finite field, with that spectrum's dispersion.", "check_against_measurements": {"summary": "Against measurements on dense films and bulk glasses of oxides and oxynitrides, this method's mean error, and its root-mean-square error in a change, were: density 1% low and 5% (45 cases); Young's modulus 18% low and 21% (29 cases); index 1% high and 3% (34 cases); dielectric constant κ 3% low and 37% (76 cases); Tauc gap 13% low and 23% (31 cases, and 1 with no value). Over amorphous materials of all sorts, they were 1% high and 2% for 50 bond lengths, and 1% high and 13% for 53 coordination numbers. No formation energy or thermal conductivity was compared.", "properties": {"density": {"bar": "met", "least_change_taken_as_resolved": "12%"}, "Young's modulus": {"bar": "missed, with an error in a change of 21% (23% among films), against a bar of 11% and 64% for predicting no change", "least_change_taken_as_resolved": "26%"}, "refractive index": {"bar": "missed, with an error in a change of 4.1% among films, against a bar of 3.5% and 19% for predicting no change", "least_change_taken_as_resolved": "7%"}, "dielectric constant κ": {"bar": "missed, with an error in a change of 37% (45% among films), against a bar of 15% and 90% for predicting no change", "least_change_taken_as_resolved": "45%"}, "Tauc gap": {"bar": "missed, with an error in a change of 23%, against a bar of 9% and 39% for predicting no change", "least_change_taken_as_resolved": "26%"}, "mean bond length": {"bar": "missed, with an error in a change of 2.7% among films, against a bar of 2% and 22% for predicting no change", "least_change_taken_as_resolved": "4%"}, "mean coordination number": {"bar": "missed, with an error in a change of 13% (15% among films), against a bar of 10% and 69% for predicting no change", "least_change_taken_as_resolved": "17%"}}}, "atoms_in_the_cell": {"Al": 3, "B": 3, "Mg": 3, "O": 64, "Si": 26}, "density_g_per_cm3": 2.396, "youngs_modulus_gpa": 77.663, "mean_coordination": 4.0, "mean_bond_length_angstrom": 1.669, "formation_energy_ev_per_atom": -2.934, "bulk_modulus_gpa": 45.098, "shear_modulus_gpa": 32.013, "failures": [], "structure_from_the_learned_potential": {"cubic_cell_side_angstrom": 11.062, "positions_angstrom": {"Al": [[4.397, 5.698, 0.189], [4.474, 1.307, 8.385], [8.12, 3.968, 7.239]], "B": [[2.484, 7.161, 3.757], [9.444, 10.116, 3.622], [10.332, 1.051, 4.682]], "Mg": [[5.181, 2.889, 0.651], [5.684, 9.677, 7.379], [5.877, 0.666, 5.513]], "O": [[8.771, 8.452, 10.432], [2.53, 8.98, 6.756], [5.146, 6.086, 1.659], [9.51, 6.185, 3.343], [4.899, 2.472, 9.685], [5.122, 4.447, 7.863], [8.043, 5.591, 7.917], [0.308, 4.9, 8.823], [2.39, 10.178, 4.409], [10.37, 6.795, 7.149], [7.686, 5.446, 1.805], [7.907, 10.315, 1.083], [8.824, 9.098, 4.265], [0.199, 1.601, 3.849], [2.505, 8.13, 2.781], [4.089, 6.865, 5.96], [6.177, 8.6, 0.041], [3.298, 6.063, 3.638], [8.035, 7.95, 1.853], [9.993, 6.628, 0.761], [1.767, 7.318, 4.918], [10.912, 4.163, 4.028], [5.767, 0.804, 0.936], [6.473, 1.627, 4.042], [9.301, 0.311, 4.16], [10.24, 2.761, 9.993], [3.551, 1.579, 1.107], [6.063, 3.638, 2.386], [4.049, 10.057, 10.952], [1.863, 6.612, 7.563], [10.539, 2.995, 1.656], [2.897, 0.737, 8.773], [4.776, 2.073, 6.786], [10.39, 1.19, 6.023], [4.427, 10.587, 6.145], [1.902, 3.135, 2.567], [4.919, 8.794, 8.774], [1.611, 10.489, 1.87], [8.63, 0.832, 7.975], [10.702, 0.62, 0.565], [0.162, 0.171, 8.278], [7.024, 10.128, 6.04], [3.925, 7.242, 10.638], [8.967, 5.212, 5.666], [1.432, 2.531, 0.021], [6.852, 3.525, 6.125], [1.953, 0.542, 6.427], [6.082, 0.465, 8.424], [4.079, 10.367, 2.456], [3.509, 4.122, 0.648], [7.76, 1.19, 10.414], [8.039, 7.727, 6.314], [0.074, 9.071, 0.314], [9.583, 9.82, 6.711], [7.182, 3.002, 8.686], [5.732, 4.707, 10.476], [0.091, 7.368, 9.524], [9.685, 3.321, 7.517], [1.105, 2.555, 8.081], [4.347, 4.288, 5.359], [8.378, 3.629, 3.715], [5.939, 5.816, 4.047], [7.924, 1.855, 1.848], [10.244, 9.875, 2.564]], "Si": [[10.27, 7.859, 10.762], [9.42, 4.792, 4.169], [0.351, 2.987, 3.04], [7.23, 2.633, 3.124], [7.397, 0.731, 0.841], [9.955, 0.223, 7.263], [2.567, 7.421, 6.352], [4.286, 0.08, 1.05], [10.923, 2.209, 0.278], [2.551, 2.898, 1.098], [0.099, 10.318, 1.317], [8.34, 9.247, 5.816], [2.627, 9.75, 2.895], [5.737, 3.781, 9.182], [8.85, 6.563, 1.922], [5.286, 3.58, 6.461], [0.41, 6.407, 8.268], [6.219, 5.319, 2.494], [7.406, 1.313, 8.864], [4.716, 8.625, 10.317], [8.84, 6.426, 6.811], [1.55, 1.003, 7.935], [4.449, 5.786, 4.756], [10.86, 3.382, 8.583], [7.669, 8.802, 0.531], [2.854, 10.356, 5.947]]}}, "structure_relaxed_by_dft": {"cubic_cell_side_angstrom": 11.038, "positions_angstrom": {"Al": [[4.39, 5.689, 0.197], [4.461, 1.292, 8.378], [8.096, 3.959, 7.208]], "B": [[2.475, 7.153, 3.722], [9.428, 10.067, 3.602], [10.305, 1.036, 4.656]], "Mg": [[5.179, 2.894, 0.646], [5.668, 9.633, 7.342], [5.867, 0.665, 5.506]], "O": [[8.76, 8.427, 10.422], [2.504, 8.966, 6.73], [5.165, 6.087, 1.649], [9.49, 6.17, 3.367], [4.889, 2.468, 9.664], [5.098, 4.446, 7.844], [7.989, 5.569, 7.917], [0.301, 4.891, 8.806], [2.393, 10.174, 4.389], [10.315, 6.787, 7.15], [7.7, 5.411, 1.801], [7.893, 10.284, 1.106], [8.805, 9.05, 4.252], [0.194, 1.589, 3.823], [2.504, 8.13, 2.754], [4.074, 6.862, 5.926], [6.16, 8.584, 0.036], [3.287, 6.048, 3.607], [8.004, 7.914, 1.86], [10.012, 6.64, 0.795], [1.749, 7.306, 4.883], [10.901, 4.148, 4.064], [5.768, 0.816, 0.92], [6.459, 1.61, 4.028], [9.274, 0.292, 4.133], [10.203, 2.766, 9.978], [3.556, 1.586, 1.1], [6.061, 3.627, 2.38], [4.045, 10.045, 10.91], [1.841, 6.592, 7.52], [10.52, 3.037, 1.665], [2.887, 0.721, 8.772], [4.742, 2.068, 6.783], [10.367, 1.167, 6.0], [4.417, 10.565, 6.136], [1.914, 3.131, 2.573], [4.911, 8.752, 8.74], [1.619, 10.501, 1.86], [8.61, 0.828, 7.941], [10.645, 0.644, 0.591], [0.159, 0.157, 8.269], [7.011, 10.118, 6.017], [3.898, 7.228, 10.624], [8.923, 5.188, 5.679], [1.425, 2.525, 0.029], [6.82, 3.506, 6.108], [1.948, 0.554, 6.418], [6.066, 0.457, 8.402], [4.093, 10.35, 2.444], [3.505, 4.128, 0.645], [7.767, 1.167, 10.383], [7.983, 7.706, 6.309], [0.093, 9.086, 0.287], [9.564, 9.774, 6.697], [7.164, 2.992, 8.664], [5.729, 4.699, 10.46], [0.104, 7.351, 9.509], [9.658, 3.312, 7.492], [1.099, 2.547, 8.075], [4.317, 4.275, 5.336], [8.374, 3.603, 3.727], [5.938, 5.802, 4.042], [7.926, 1.857, 1.839], [10.244, 9.821, 2.556]], "Si": [[10.269, 7.854, 10.748], [9.406, 4.772, 4.186], [0.363, 2.991, 3.049], [7.224, 2.621, 3.12], [7.398, 0.726, 0.839], [9.934, 0.207, 7.245], [2.547, 7.408, 6.319], [4.289, 0.089, 1.037], [10.886, 2.229, 0.293], [2.551, 2.901, 1.098], [0.105, 10.314, 1.313], [8.315, 9.216, 5.799], [2.633, 9.746, 2.876], [5.726, 3.78, 9.158], [8.849, 6.544, 1.935], [5.251, 3.572, 6.445], [0.401, 6.394, 8.247], [6.226, 5.307, 2.488], [7.393, 1.305, 8.839], [4.698, 8.603, 10.286], [8.787, 6.412, 6.816], [1.544, 0.996, 7.93], [4.435, 5.773, 4.729], [10.826, 3.376, 8.565], [7.648, 8.774, 0.541], [2.843, 10.343, 5.929]]}}, "run_times": ["melt and quench on the learned potential PET-MAD-S 1.6 (with VASP's single points, to correct its pressure), 6 runs (97 to 102 atoms): 6,809 to 7,817 s each on 4 vCPUs (AMD EPYC).", "r²SCAN+rVV10 relaxation in VASP, 6 runs (97 to 102 atoms): 204 to 905 s each on 16 vCPUs (AMD EPYC, Intel Xeon).", "r²SCAN response to a field in VASP, 4 runs (100 to 102 atoms): 912 to 1,320 s each on 16 vCPUs (AMD EPYC).", "r²SCAN response to a field in VASP (again, by damped steps, as the Born charges had missed their sum rule), 4 runs (100 to 102 atoms): 1,031 to 2,657 s each on 16 vCPUs (AMD EPYC, Intel Xeon).", "r²SCAN+rVV10 force constants in VASP, 4 runs (100 to 102 atoms): 460 to 884 s each on 16 vCPUs (AMD EPYC, Intel Xeon).", "r²SCAN+rVV10 elastic constants in VASP, 6 runs (97 to 102 atoms): 923 to 1,634 s each on 16 vCPUs (AMD EPYC, Intel Xeon).", "HSE06 levels in VASP, 4 runs (100 to 102 atoms): 162 to 381 s each on 16 vCPUs (AMD EPYC, Intel Xeon).", "r²SCAN optical spectrum in VASP, 4 runs (100 to 102 atoms): 551 to 823 s each on 16 vCPUs (AMD EPYC)."]}